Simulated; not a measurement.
{"formula": "HgCd3Se4", "space_group": "P-43m", "property": "point defect", "of": {"defect": "Se vacancy"}, "method": {"name": "DD-RSH-CAM supercell at one k-point, with the atoms held where r²SCAN+rVV10 left them after a search in PBEsol, and corrected for its size", "program": "VASP 6.6.1, with our DFT code for the band gap and the permittivities, and pydefect 0.10.1 for the correction", "known_error": "Seven anion vacancies' levels were 0.2 eV from measured ones on average."}, "notes": ["Charges from +2 to −2 were calculated, in a supercell of 48 atoms whose images lie 10.6 Å apart. There, at one mean-value k-point, away from Γ, VASP relaxed 14 defect structures with PBEsol, and then, with r²SCAN+rVV10, the best at each charge that the defect held. A relaxation stops, often at its first step in the second functional, once it is predicted to gain under 4 meV more in the first or 8 meV in the second, and that gain is counted. One that runs out of steps may have up to 50 meV left. The size correction (after Kumagai and Oba) uses a static permittivity of 13.1.", "VASP then ran DD-RSH-CAM on four of the defect's structures and on the perfect cell, with the atoms held. Those are the states that were stable in r²SCAN or might become so, and the hybrid hasn't tested any other charge. The valence-band top is the perfect cell's highest level, moved by r²SCAN's step from its k-point to the true top, and the gap of 1.4 eV is DD-RSH-CAM's by our DFT code. These values leave out spin–orbit coupling, which narrows the ground state's gap by 0.11 eV. DD-RSH-CAM's share of exact exchange falls from 100% at short range to 13% at long range, which is the inverse of the crystal's electronic permittivity, and is half way between at 0.4 Å.", "Only the nearest neighbours are listed, so longer bonds may be left out.", "The remaining notes are on the crystal's structure and ground state.", "Without spin–orbit coupling, a narrow gap in r²SCAN+rVV10 of a compound of Sb, Te, Hg or Tl can be too wide as well as too narrow.", "With spin–orbit coupling a gap in r²SCAN+rVV10 is usually too narrow, so it needn't be nearer the real one than the gap without."], "structure": {"cell": {"a": 6.112}, "sites": [["Hg", "1a", 0, 0, 0], ["Cd", "3c", 0, 0.5, 0.5], ["Se", "4e", 0.2516, 0.2516, 0.2516]], "relaxed_in": "r²SCAN+rVV10", "starting_structure": "a calculated one from the Alexandria database"}, "values": {"host_band_gap_eV": 1.44, "stable_charges": [2, 0], "transition_levels": [{"charges": "+2/0", "above_valence_band_eV": 1.22, "below_conduction_band_eV": 0.22}]}, "ground_state": {"method": "r²SCAN+rVV10", "program": "our DFT code", "energy_above_hull_meV_per_atom": 9, "magnetic_order": "none"}, "notes_on_the_results": {"notes": ["As the Fermi level rises through the gap, the defect's charge goes from +2 to 0. (+2/0) lies 1.22 eV above the valence-band top and 0.22 eV below the conduction-band bottom. It takes more than one electron at once (negative U), and there the charge +1 lies 0.19 eV higher by a hydrogen-like estimate. No negative state was found to be stable in the gap.", "Counting from the valence-band top, the study from r²SCAN+rVV10's energies, in HSE06's gap of 1.1 eV, has (+2/0) at 0.69 eV. That puts (+2/0) 0.38 eV below HSE06's conduction-band bottom.", "At a charge of +2, its 3 nearest Cd (at first 2.64 Å away) move about 0.65 Å outwards, and its nearest Hg (at first 2.66 Å away) moves about 0.65 Å outwards. At a charge of 0, one Hg atom nearby moves 1.7 Å towards the site, and then has 3 Cd at 3.06 to 3.43 Å and 3 Se at 3.21 to 3.28 Å."]}, "run_times": {"this_property": ["Our DFT code, r²SCAN DFPT permittivity and Born charges with their ground state (8 atoms, 256 k-points, further k-points of its own for the field's response): 45 s on 16 vCPUs (Intel Xeon).", "Our DFT code, RPA@r²SCAN dielectric matrix at one q-point with its ground state (8 atoms, 4 k-points, 952 empty bands, 150 eV screening cutoff): 20 s on 16 vCPUs (Intel Xeon).", "Our DFT code, DD-RSH-CAM single point (8 atoms, 5×5×5 k-mesh): 65 s on 16 vCPUs (Intel Xeon).", "Our DFT code, r²SCAN single point, 2 runs (8 atoms): 7 s (54 k-points) and 10 s (256 k-points) on 4 vCPUs (AMD EPYC).", "Our DFT code, r²SCAN single point with band energies, 2 runs (8 atoms, 5×5×5 k-mesh): 6 s (bands at 2 k-points) and 14 s (bands at 36 k-points) on 4 vCPUs (AMD EPYC).", "Our DFT code, HSE06 single point (8 atoms, 5×5×5 k-mesh): 26 s on 16 vCPUs (AMD EPYC).", "Our DFT code, r²SCAN single point with band energies (8 atoms, 5×5×5 k-mesh, bands at 4 k-points): 6 s on 4 vCPUs (Intel Xeon 6975P-C).", "Our DFT code, r²SCAN DFPT Γ-point phonons, permittivity and Born charges with their ground state (8 atoms, 256 k-points, further k-points of its own for the field's response): 2.3 min on 4 vCPUs (AMD EPYC 9R45).", "pydefect, finite-size charge corrections, 19 runs: 2 to 4 s each on 4 vCPUs (Intel Xeon), summing to 54 s.", "Its runs, timed or not, include those on the perfect crystal, and the semilocal search for the defect's structures."]}}